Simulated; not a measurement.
{"formula": "ZrOsP", "space_group": "P-62m", "property": "plasma frequency and Fermi velocity", "method": {"name": "r²SCAN", "program": "The DFT code and BoltzTraP2 26.3.1", "known_error": "In our tests on 28 metals, its plasma frequencies missed the measured ones by 13% in the median and were mostly too high, most of all in the magnets Fe and FeSn, at 1.7 and 2.6 times the measured."}, "notes": ["BoltzTraP2 interpolated the bands from 126 irreducible k-points. The sums over the Fermi surface are at 300 K, without spin–orbit coupling. The plasma frequency is Drude's, unscreened. All electrons are taken to have one mean free path λ, which isn't calculated. Correlations that make electrons heavier are left out.", "The remaining notes are on the crystal's structure and ground state.", "A real form can lie above another if it is made at high pressure or temperature. DFT can also misrank two forms, as r²SCAN puts rutile above anatase, and hcp Co above bcc."], "caution": "The crystal's structure or ground state is in some doubt; see the notes after the results.", "structure": {"cell": {"a": 6.423, "c": 3.864}, "sites": [["Zr", "3f", 0.4168, 0, 0], ["Os", "3g", 0.7535, 0, 0.5], ["P", "1a", 0, 0, 0], ["P", "2d", "1/3", "2/3", 0.5]], "relaxed_in": "r²SCAN", "starting_structure": "a calculated one from the Materials Project"}, "values": {"plasma_frequency_eV": 2.98, "rms_fermi_velocity_1e5_m_per_s": 2.64, "resistivity_times_mean_free_path_1e-16_ohm_m2": 16.6, "lowest_plasma_frequency_eV": 1.94, "highest_plasma_frequency_eV": 4.38, "resistivity_times_mean_free_path_along_best_axis_1e-16_ohm_m2": 8.21, "resistivity_times_mean_free_path_along_worst_axis_1e-16_ohm_m2": 34.0}, "ground_state": {"method": "r²SCAN", "program": "dft", "energy_above_hull_meV_per_atom": 26, "magnetic_order": "none"}, "notes_on_the_results": {"notes": ["The plasma frequency is 1.94 eV in the ab plane and 4.38 along c, with a root mean square of 2.98. On their own k-mesh, these sums have 0.75 states per eV and atom at the Fermi level.", "The resistivity times λ is 34.0 × 10⁻¹⁶ Ω m² in the ab plane and 8.21 along c, with a harmonic mean of 16.6.", "The remaining notes are on the crystal's structure and ground state.", "Another structure of this formula, one from the Materials Project in space group Pnma, lies 15 meV per atom below the crystal."]}, "run_times": {"this_property": ["r²SCAN single point with band energies, 2 runs (9 atoms, 360 k-points): 19 s (bands at 70 k-points) and 27 s (bands at 126 k-points) on 4 vCPUs (AMD EPYC).", "r²SCAN single point with band energies (9 atoms, 360 k-points, bands at 320 k-points): 16 s on 16 vCPUs (AMD EPYC).", "BoltzTraP2, band interpolation and Boltzmann transport, 2 runs (9 atoms, 5 bands): 3 s (126 irreducible k-points) and 4 s (70 irreducible k-points) on 4 vCPUs (AMD EPYC).", "Together these used 7.8 vCPU-minutes."]}}